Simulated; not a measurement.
{"formula": "MoS2", "space_group": "P-6m2", "property": "piezoelectric response", "method": {"name": "r²SCAN+rVV10, from the Berry phases and stresses of strained cells, the Born charges and the vibrations at Γ, at 0 K, with the response to a field in r²SCAN", "program": "dft", "known_error": "In our tests of r²SCAN on three crystals like wurtzite, d₃₃ was 2 to 20% from the measured one, and a soft crystal's coefficients, or those whose electrons' and atoms' parts largely cancel, can be much further off."}, "notes": ["The coefficients are the independent ones of one domain, in Voigt's notation, with x along a and y in the plane of a and b. e is for a held strain, and d for a free crystal. Both change sign in the inverted crystal.", "The remaining notes are on the crystal's structure and ground state.", "The gap in r²SCAN+rVV10 is typically 20 to 30% too narrow, by our tests."], "caution": "Some of these results are doubtful; see the notes after them.", "structure": {"cell": {"a": 3.172, "c": 19.241}, "sites": [["Mo", "1a", 0, 0, 0], ["Mo", "2h", "1/3", "2/3", 0.3232], ["S", "2g", 0, 0, 0.2423], ["S", "2g", 0, 0, 0.404], ["S", "2h", "1/3", "2/3", 0.0809]], "relaxed_in": "r²SCAN+rVV10", "starting_structure": "a calculated one from the Alexandria database"}, "values": {"largest_longitudinal_e_C_per_m2": null, "largest_longitudinal_d_pC_per_N": null, "largest_shear_d_pC_per_N": null, "size_of_hydrostatic_d_pC_per_N": null, "largest_longitudinal_g_mV_m_per_N": null, "largest_thickness_coupling_k2_percent": null, "largest_shear_thickness_coupling_k2_percent": null, "largest_clamped_film_e31f_C_per_m2": null, "largest_harvesting_figure_GPa": null, "e_C_per_m2": null, "d_pC_per_N": null}, "ground_state": {"method": "r²SCAN+rVV10", "program": "dft", "energy_above_hull_meV_per_atom": 8, "magnetic_order": "none"}, "notes_on_the_results": {"notes": ["No reliable coefficients were found. With the atoms free, the lowest eigenvalue of the elastic constants, which counts a shear's constant twice, is −457.2 GPa, and still −13.4 GPa with the vibrations and strains stiffened by their likely error, so in this method the structure is mechanically unstable. The lowest eigenvalue belongs to the strain ε₄, with x along a and y in the plane of a and b. What the strained cells gave in r²SCAN+rVV10 follows. Those numbers are for a cell that is held in this shape, and don't count as results. Elastic constants, with the atoms free and no field: C₁₁ = 225, C₁₂ = 58.4, C₁₃ = 8.0, C₃₃ = 42.9 and C₄₄ = −229 GPa. Piezoelectric stress coefficient, with x along a and y in the plane of a and b: e₂₂ = 0.17 C/m².", "The lowest vibration at Γ, at 5 cm⁻¹, is too near zero to tell whether the crystal would distort.", "The remaining notes are on the crystal's structure and ground state.", "The crystal lies 8 meV per atom above another structure of this formula, a measured one (COD 1531960) in space group P6_3/mmc."]}, "run_times": {"this_property": ["r²SCAN+rVV10 finite-difference Γ-point phonons with their ground state (9 atoms, 162 k-points): 35 s on 16 vCPUs (Intel Xeon).", "r²SCAN DFPT permittivity and Born charges with their ground state (9 atoms, 162 k-points, further k-points of its own for the field's response): 11 s on 16 vCPUs (Intel Xeon).", "r²SCAN+rVV10 single point with Berry-phase polarisation, 5 runs (9 atoms, 242 k-points): 10 to 20 s each on 4 vCPUs (Intel Xeon), summing to 68 s.", "Together these used 17 vCPU-minutes."]}}